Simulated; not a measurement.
{"formula": "CaPt2As2", "space_group": "P4/nmm", "property": "plasma frequency and Fermi velocity", "method": {"name": "r²SCAN", "program": "The DFT code and BoltzTraP2 26.3.1", "known_error": "In our tests on 28 metals, its plasma frequencies missed the measured ones by 13% in the median and were mostly too high, most of all in the magnets Fe and FeSn, at 1.7 and 2.6 times the measured."}, "notes": ["BoltzTraP2 interpolated the bands from 276 irreducible k-points. The sums over the Fermi surface are at 300 K, without spin–orbit coupling. The plasma frequency is Drude's, unscreened. All electrons are taken to have one mean free path λ, which isn't calculated. Correlations that make electrons heavier are left out."], "structure": {"origin_choice": 2, "cell": {"a": 4.418, "c": 9.866}, "sites": [["Ca", "2c", 0.25, 0.25, 0.249], ["Pt", "2a", 0.75, 0.25, 0], ["Pt", "2c", 0.25, 0.25, 0.6221], ["As", "2b", 0.75, 0.25, 0.5], ["As", "2c", 0.25, 0.25, 0.8685]], "relaxed_in": "r²SCAN", "starting_structure": "a calculated one from the Alexandria database"}, "values": {"plasma_frequency_eV": 4.09, "rms_fermi_velocity_1e5_m_per_s": 4.92, "resistivity_times_mean_free_path_1e-16_ohm_m2": 17.2, "lowest_plasma_frequency_eV": 2.98, "highest_plasma_frequency_eV": 4.55, "resistivity_times_mean_free_path_along_best_axis_1e-16_ohm_m2": 13.9, "resistivity_times_mean_free_path_along_worst_axis_1e-16_ohm_m2": 32.8}, "ground_state": {"method": "r²SCAN", "program": "dft", "energy_above_hull_meV_per_atom": 129, "magnetic_order": "none"}, "notes_on_the_results": {"notes": ["The plasma frequency is 4.55 eV in the ab plane and 2.98 along c, with a root mean square of 4.09. On their own k-mesh, these sums have 0.51 states per eV and atom at the Fermi level.", "The resistivity times λ is 13.9 × 10⁻¹⁶ Ω m² in the ab plane and 32.8 along c, with a harmonic mean of 17.2."]}, "run_times": {"this_property": ["r²SCAN single point with band energies (10 atoms, 256 k-points, bands at 50 k-points): 33 s on 4 vCPUs (Intel Xeon).", "r²SCAN single point with band energies, 4 runs (10 atoms, 256 k-points): from 8 s (bands at 276 k-points) to 21 s (bands at 126 k-points) on 16 vCPUs, summing to 62 s.", "BoltzTraP2, band interpolation and Boltzmann transport, 3 runs (10 atoms, 5 bands): from 7 s (276 irreducible k-points) to 8 s (126 irreducible k-points) on 4 vCPUs (Intel Xeon), summing to 23 s.", "Together these used 20 vCPU-minutes."]}}